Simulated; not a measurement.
{"formula": "Ni2O(PO4)", "space_group": "I4_1/amd", "property": "surface energy and work function", "of": {"face": "(1 0 3)", "terminations": ["O, with O at 0.64 Å beneath it as cut", "O, with Ni at 0.25 Å and O at 0.64 Å beneath it as cut"]}, "method": {"name": "r²SCAN on a slab", "program": "dft", "known_error": "In our r²SCAN tests on four faces of Fe and Ni, work functions were 0.25 to 1.0 eV too low, and Fe's mean surface energy matched measurement; other magnets' are untested."}, "notes": ["The slab was started in the crystal's magnetic order, and no other was tried at the face.", "The surface stress is rough: in our test on one face of a metal, it went from 0.8 to 1.9 N/m with the mesh and the thickness.", "The moments are sizes, for each element's outermost atoms, however deep those lie. Each is within a sphere whose radius is about 0.4 of its atom's shortest bond, so a change in that bond at the face changes the value by that alone.", "The cut isn't flat, but goes round some atoms.", "The cut breaks 17.2 Ni–O (1.98 to 2.00 Å) bonds per nm², for the two new faces together.", "The slab's two sides differ, so its energy and stress are their means, and any pair of numbers is in the order of the terminations.", "The slab's atoms weren't shaken in DFT, so any distortion that orders the orbitals at the face may have been missed. In our tests with a U on six faces whose ions have a choice of orbitals, shaking lowered two surface energies, by 12 and 23%.", "The slab is bare and stoichiometric. A learned potential (PET-OMat) chose its cut and starting positions, from which r²SCAN relaxed it, with its middle held. A reconstruction may have been missed, and no other thickness was tried.", "The remaining notes are on the crystal's structure and ground state.", "Without a U, r²SCAN can turn an insulating oxide or halide with moments into a metal.", "r²SCAN can give a metal moments that are too large, or that the real one lacks, and can choose the wrong order."], "caution": "Some of these results are doubtful; see the notes after them.", "structure": {"origin_choice": 2, "cell": {"a": 5.288, "c": 11.772}, "sites": [["Ni", "8c", 0, 0, 0], ["P", "4b", 0, 0.25, 0.375], ["O", "4a", 0, 0.75, 0.125], ["O", "16h", 0, 0.0051, 0.3054]], "relaxed_in": "r²SCAN", "starting_structure": "a calculated one from the Materials Project", "slab": {"atoms": 64, "thickness_A": 12.6, "surface_cell": {"a": 5.29, "b": 10.22, "gamma": 105.0}}}, "values": {"mean_surface_energy_J_per_m2": 1.29, "work_function_eV": [7.91, 6.61], "mean_tensile_surface_stress_averaged_over_directions_N_per_m": 1.2, "outer_atoms_move_out_from_slab_middle_A": [{"O": 0.1}, {"O": 0.08}], "moment_within_spheres_of_topmost_atoms_μB": [{"Ni": {"least": 0.88, "greatest": 1.69}}, {"Ni": 1.43}], "their_moment_within_spheres_in_the_crystal_μB": [{"Ni": 1.4}, {"Ni": 1.4}]}, "ground_state": {"method": "r²SCAN", "program": "dft", "energy_above_hull_meV_per_atom": 0, "magnetic_order": "antiferromagnetic", "kind_of_order_is_decided_in_this_method": false}, "notes_on_the_results": {"notes": ["In r²SCAN+U (U = 2.4 eV on Ni) the crystal is a metal. Here it's relaxed and cut without the U, which our slabs keep only for closed shells, or for magnets with a clear gap. The slab's d or f electrons may still have settled in other orbitals than the crystal's, which isn't checked directly.", "Another cut of this face gives 1.33 J/m², as the mean of its two sides.", "The remaining notes are on the crystal's structure and ground state.", "The magnetic order is undecided, since the lowest states are too close to rank with confidence."]}, "run_times": {"this_property": ["The learned potential PET-OMat, first guess at the structure, which DFT may not use (16 atoms): 9 s on 4 vCPUs (AMD EPYC).", "The learned potential PET-OMat, screening and relaxations of candidate slabs, 3 runs (at most 96 atoms): from 87 s (1 face) to 9.4 min (12 faces) on 16 vCPUs (AMD EPYC), summing to 15 min.", "r²SCAN relaxation in a fixed cell, 5 runs (spin-polarised, cell with vacuum): from 2.0 min (32 atoms, 49 k-points, 7 steps) to 13 min (64 atoms, 28 k-points, 11 steps) on 16 vCPUs, summing to 38 min.", "r²SCAN single point, 6 runs (spin-polarised): from 52 s (16 atoms, 1,386 k-points) to 21 min (64 atoms, 66 k-points, cell with vacuum) on 16 vCPUs, summing to 49 min.", "r²SCAN single point, 3 runs (spin-polarised): from 5 s (16 atoms, 1,232 k-points) to 9 s (32 atoms, 121 k-points, cell with vacuum) on one H100 GPU, summing to 20 s.", "r²SCAN single point with band energies (32 atoms, 121 k-points, bands at 38 k-points, spin-polarised, cell with vacuum): 3.8 min on 16 vCPUs (AMD EPYC).", "Together these used 28 vCPU-hours and 20 s of an H100.", "These runs were for 5 cuts of its faces together."]}}